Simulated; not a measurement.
{"material": "amorphous AlN", "defect": "B in place of Al", "method": "These results are calculated by density functional theory, in the hybrid HSE06 unless a key names another functional. The film is modelled by 6 periodic cells, with no surface, which were chosen from 12 for a low energy and a wide gap. First the learned potential PET-MAD-S 1.6 quenched them from the melt at about 100 K/ps, with springs to keep hot anions from pairing. r²SCAN then aged each by keeping whichever of over 100 local disturbances lowered it, and r²SCAN+rVV10 relaxed it to zero stress. Plain r²SCAN then relaxed its atoms once more. Each site is a random Al atom of a cell. The film only relaxes about the defect, and isn't melted or annealed with it, so an impurity that was there during growth may be bonded otherwise. Our plane-wave PAW DFT code relaxed each charge at fixed volume and spin, first in r²SCAN (500 eV) from distorted starts and from the neighbouring charges' structures, and then in HSE06 (450 eV) from the best of those, at the k-point (¼, ¼, ¼), with Γ too for the band edges. Spin–orbit coupling and zero-point motion are left out. Charged cells have Kumagai and Oba's correction, and vertical levels that of Gake et al., both in our own code, with the film's dielectric constants from perturbation theory in r²SCAN, at Γ in one to three of its cells.", "known_error": "In our tests, mostly on vacancies, H and main-group guests in oxides and nitrides, a site's thermodynamic level in HSE06 moved by 0.05 eV in VASP at the same structures (root mean square), by 0.2 in a cell four times as large, and by 0.2 with 60% more starts, which moved a mean of six sites by 0.1. Most hardly moved, and a few by 1 eV or more. Those starts moved HSE06's vertical levels by 0.4 eV, and formation energies in both HSE06 and r²SCAN by 0.2, apart from two sites in Si₃N₄. Where we compared them, HSE06's gaps of such cells lay from about 1.5 eV under measured ones (SiO₂ and AlN) to about 1 over (Nb₂O₅), so whether a level near an edge is in a real film's gap isn't settled.", "check_against_measurements": "We found no measured level of an identified defect in an amorphous nitride. In HSE06, eleven vertical levels in amorphous oxides were 0.9 eV from measured absorption, photoemission and detrapping energies (root mean square), which misses our bar of 0.6, though an absorption also has the attraction that these leave out. The error in a change was 1.2 eV, against 2.1 for predicting none. HSE06's thermodynamic levels in two silicate glasses failed against redox potentials in melts: under 80% of pairs were in order, and changes were worse than predicting none. A melt compensates each charge and these cells don't, and the errors follow the defect's charge, by about 1 eV for each unit.", "definitions": "A level is the Fermi level at which two relaxed charges are equal in energy, whatever barrier lies between them. A vertical level keeps the atoms of its first charge, and has no attraction between electron and hole. Each method's edges are its own highest filled and lowest empty levels of the same cell with nothing added. They can be tail states, and they and the film's own traps can lie on the miscoordinated atoms that a fast quench leaves. U is the level at which a charge gains an electron less that at which it loses one. It is given only at sites where every carrier is on or beside the defect, and the spin on the B changes in both steps with no bond between anions made or broken, so its mean needn't be the difference of the mean levels. A carrier counts as spread if under about half of it lies in a sphere of 15 atoms' volume. So small a cell can't hold a shallow, hydrogen-like state. A state with no unpaired electron is spin-restricted. Each method has its own state of each charge, which is the lowest that it found, except that one with a spread carrier has to be 0.7 eV lower to count, and one with a carrier trapped elsewhere 0.5 eV. Charges that weren't tried can be lower, as the film itself can trap further carriers. A bond is any contact within 0.45 Å of the covalent radii's sum that no third atom bridges at over 80°. Formation energies have the Fermi level at the method's own valence edge, and exchange atoms with α-rhombohedral B and fcc Al. They leave out what the glass itself gained, where undoing the defect shows a gain. If the B held all the change, its formal valence would be the charge plus 3. An atom's spin or share is that in its Voronoi cell.", "charges_tried": ["+1", "0", "−1"], "site": "4 of 6", "place_angstrom": [6.31, 9.8, 10.33], "bonds_of_the_Al_that_was_there_in_r2scan": "N at 1.78, N at 1.90, N at 1.91, N at 1.92 Å", "the_host_cells_atoms_by_number_of_bonds_in_r2scan": {"Al": {"3": 1, "4": 46, "5": 7}, "N": {"3": 2, "4": 48, "5": 4}}, "structure_before_relaxing_made_from_the_r2scan_host": {"lattice_angstrom": [[10.64, 0.032, 0.076], [0.032, 10.43, -0.013], [0.077, -0.012, 10.576]], "positions_angstrom": {"Al1": [0.08, 3.07, 1.51], "Al2": [3.07, 3.38, 2.06], "Al3": [7.61, 7.32, 9.14], "Al4": [1.9, 0.42, 2.37], "Al5": [6.91, 9.7, 7.5], "Al6": [1.07, 4.01, 9.24], "Al7": [3.05, 5.89, 10.3], "Al8": [10.5, 1.34, 9.67], "Al9": [8.02, 2.43, 0.24], "Al10": [1.27, 5.25, 1.97], "Al11": [1.9, 6.52, 4.48], "Al12": [4.07, 3.33, 9.37], "Al13": [9.0, 4.56, 8.73], "Al14": [5.57, 10.04, 2.49], "Al15": [0.2, 6.33, 6.88], "Al16": [3.34, 9.03, 0.44], "Al17": [6.84, 1.03, 5.59], "Al18": [6.19, 1.98, 8.67], "Al19": [9.83, 1.32, 5.18], "Al20": [0.32, 9.42, 4.92], "Al21": [7.14, 7.57, 1.67], "Al22": [8.48, 9.58, 3.5], "Al23": [8.55, 4.41, 5.58], "Al24": [6.03, 8.56, 4.52], "Al25": [3.07, 5.5, 7.19], "Al26": [9.64, 6.77, 3.81], "Al27": [3.93, 2.73, 6.53], "Al28": [3.9, 0.07, 8.43], "Al29": [5.58, 2.26, 0.91], "Al30": [10.1, 0.77, 2.19], "Al31": [7.27, 4.97, 2.44], "Al32": [9.98, 9.31, 7.76], "Al33": [0.58, 8.18, 1.86], "Al34": [7.62, 2.28, 3.06], "Al35": [5.61, 3.94, 4.78], "Al36": [4.65, 7.67, 8.6], "Al37": [6.13, 4.9, 7.8], "Al38": [1.31, 8.48, 9.44], "Al39": [6.55, 5.11, 10.47], "Al40": [1.56, 1.09, 7.09], "Al41": [4.76, 6.52, 5.56], "Al42": [9.36, 9.02, 0.22], "Al43": [3.12, 8.49, 3.56], "Al44": [0.72, 3.85, 6.39], "Al45": [4.42, 5.67, 2.53], "Al46": [8.21, 7.48, 5.93], "Al47": [4.45, 10.44, 5.56], "Al48": [2.36, 1.4, 10.29], "Al49": [4.65, 2.03, 3.53], "Al50": [9.65, 6.08, 0.57], "Al51": [1.67, 2.32, 4.13], "Al52": [2.36, 8.47, 6.65], "Al53": [8.63, 2.49, 7.47], "N54": [3.01, 5.25, 1.38], "N55": [9.71, 9.47, 2.03], "N56": [10.6, 0.18, 6.51], "N57": [4.95, 9.48, 0.95], "N58": [7.79, 4.22, 7.28], "N59": [4.72, 4.62, 6.38], "N60": [1.64, 5.47, 5.97], "N61": [10.68, 4.83, 8.02], "N62": [0.83, 1.36, 0.94], "N63": [3.75, 7.24, 6.98], "N64": [3.74, 6.7, 3.94], "N65": [1.8, 8.37, 4.89], "N66": [5.96, 6.11, 1.59], "N67": [8.29, 8.37, 7.62], "N68": [3.0, 1.65, 3.05], "N69": [4.53, 3.91, 3.27], "N70": [0.29, 4.58, 0.42], "N71": [9.78, 2.97, 5.95], "N72": [6.18, 9.81, 5.86], "N73": [5.14, 1.95, 5.31], "N74": [9.07, 2.22, 1.83], "N75": [2.22, 9.07, 2.0], "N76": [7.67, 8.48, 10.61], "N77": [9.43, 6.05, 5.59], "N78": [1.22, 3.64, 2.88], "N79": [6.49, 6.97, 5.33], "N80": [6.93, 3.66, 1.12], "N81": [2.08, 2.57, 5.98], "N82": [2.85, 4.7, 8.9], "N83": [5.98, 6.44, 8.87], "N84": [4.34, 1.9, 8.16], "N85": [7.38, 3.95, 4.11], "N86": [0.79, 7.99, 7.64], "N87": [1.35, 2.11, 8.81], "N88": [9.18, 2.68, 9.31], "N89": [6.01, 1.41, 2.54], "N90": [8.37, 5.76, 9.91], "N91": [7.35, 1.2, 7.38], "N92": [10.2, 10.01, 9.45], "N93": [0.72, 6.65, 3.0], "N94": [8.64, 6.3, 2.25], "N95": [5.84, 3.79, 9.25], "N96": [2.64, 10.11, 9.72], "N97": [5.47, 9.42, 8.65], "N98": [0.48, 0.73, 3.77], "N99": [3.13, 7.59, 9.82], "N100": [10.71, 7.64, 0.24], "N101": [6.7, 1.21, 10.29], "N102": [3.04, 10.24, 6.79], "N103": [3.68, 2.52, 0.43], "N104": [9.35, 8.5, 4.69], "N105": [8.22, 0.94, 4.32], "N106": [6.93, 8.87, 2.96], "N107": [4.47, 9.58, 3.95], "B108": [6.31, 9.8, 10.33]}}, "gap_in_hse06_ev": 3.6, "gap_in_r2scan_ev": 2.86, "levels": [{"charges": "+1/0", "above_valence_edge_in_hse06_ev": 0.69, "below_conduction_edge_in_hse06_ev": 2.92, "above_valence_edge_in_r2scan_ev": -0.34, "notes_on_hse06": ["Here a carrier lies mainly on the film's atoms beyond the defect's first neighbours at charge +1, in a trap that the film has anyway or that the defect made."]}, {"charges": "0/−1", "above_valence_edge_in_hse06_ev": 3.72, "below_conduction_edge_in_hse06_ev": -0.11, "above_valence_edge_in_r2scan_ev": 3.05, "notes_on_hse06": ["Here it lies above the conduction edge, so charge −1 is at best metastable.", "Here a carrier lies mainly on the film's atoms beyond the defect's first neighbours at charge −1, in a trap that the film has anyway or that the defect made."]}], "states_in_hse06": [{"charge": "+1", "unpaired_electrons": 1, "carriers": "some trapped elsewhere in the film", "lowest_of_the_charges_tried_at_fermi_levels": "below 0.69 eV", "formation_energy_in_r2scan_ev": 2.2, "correction_included_in_hse06_ev": 0.14, "bonds_of_the_added_B": "N at 1.42, N at 1.52, N at 1.54 Å", "atoms_with_most_spin": [{"atom": "N76", "spin": 0.78, "from_the_added_atom_angstrom": 2.9, "bonds": "Al at 1.86, Al at 1.86, Al at 1.89 Å"}], "other_minima": [{"uncorrected_energy_over_this_in_hse06_ev": 0.51, "unpaired_electrons": 1, "carriers": "on or beside the defect"}], "unpaired_electrons_tried_in_either_method": [1], "starts": {"HSE06": 4, "r²SCAN": 8}, "largest_force_ev_per_angstrom": 0.015, "relaxed_positions_of_atoms_that_moved_over_0.15_angstrom": {"Al21": [7.21, 7.46, 1.76], "N57": [5.09, 9.67, 0.73], "N76": [7.88, 8.19, 10.7], "N97": [5.5, 9.59, 8.81], "N101": [6.51, 1.13, 10.23], "B108": [5.82, 10.23, 10.18]}}, {"charge": "0", "unpaired_electrons": 0, "lowest_of_the_charges_tried_at_fermi_levels": "above 0.69 eV", "formation_energy_in_r2scan_ev": 1.85, "bonds_of_the_added_B": "N at 1.42, N at 1.53, N at 1.55 Å", "unpaired_electrons_tried_in_either_method": [0], "starts": {"HSE06": 2, "r²SCAN": 8}, "largest_force_ev_per_angstrom": 0.01, "relaxed_positions_of_atoms_that_moved_over_0.15_angstrom": {"N57": [5.04, 9.73, 0.74], "N76": [7.83, 8.32, 10.68], "N97": [5.49, 9.59, 8.82], "N101": [6.51, 1.13, 10.24], "B108": [5.84, 10.2, 10.2]}}, {"charge": "−1", "unpaired_electrons": 1, "carriers": "some trapped elsewhere in the film", "formation_energy_in_r2scan_ev": 4.9, "correction_included_in_hse06_ev": 0.25, "bonds_of_the_added_B": "N at 1.42, N at 1.51, N at 1.55 Å", "atoms_with_most_spin": [{"atom": "Al9", "spin": 0.21, "from_the_added_atom_angstrom": 3.5, "bonds": "N at 1.91, N at 1.92, N at 2.00, N at 2.10 Å"}, {"atom": "Al8", "spin": 0.17, "from_the_added_atom_angstrom": 4.9, "bonds": "N at 1.83, N at 1.92, N at 1.94, N at 2.23 Å"}, {"atom": "N74", "spin": 0.11, "from_the_added_atom_angstrom": 4.9, "bonds": "Al at 1.82, Al at 1.85, Al at 1.85, Al at 2.00 Å"}, {"atom": "Al30", "spin": 0.1, "from_the_added_atom_angstrom": 5.1, "bonds": "N at 1.80, N at 1.82, N at 1.88, N at 2.07 Å"}], "other_minima": [{"uncorrected_energy_over_this_in_hse06_ev": 0.15, "unpaired_electrons": 1}], "unpaired_electrons_tried_in_either_method": [1], "starts": {"HSE06": 2, "r²SCAN": 11}, "largest_force_ev_per_angstrom": 0.008, "relaxed_positions_of_atoms_that_moved_over_0.15_angstrom": {"Al9": [8.06, 2.22, 0.29], "N57": [5.04, 9.68, 0.75], "N74": [9.09, 2.34, 2.0], "N76": [7.84, 8.32, 10.68], "N92": [10.36, 9.9, 9.42], "N97": [5.48, 9.57, 8.82], "N101": [6.46, 1.11, 10.23], "B108": [5.81, 10.19, 10.2]}}]}